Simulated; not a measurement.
{"material": "Pm-3m YbHg(100) on P6₃/mmc Tc(10-11)", "family": "joints between two conductors", "design": {"substrate": "Tc", "film": "YbHg", "fit": 1}, "method": "One abrupt interface between two stoichiometric slabs in vacuum, at 0 K, with the film strained to the substrate. Indices are on the axes of each space group's standard setting. Each crystal was relaxed beforehand in r²SCAN+rVV10 in VASP. The learned potential PET-MAD ranked its faces and endings, and with D3 chose the arrangement, and but for magnetic metals and some other magnets set the film's thinning and inner displacements and each slab's far face, which DFT holds as they are. r²SCAN+rVV10 in our DFT code (PAW, 480 eV, dipole correction) relaxed up to 6 Å on each side of the interface, and the same atoms of each slab alone, for up to three pairs of endings. The values are those of the pair with the highest work of separation less the cost of its two cuts, which is the potential's less what the bare slabs gain in DFT.", "check_against_measurements": {"summary": "The works were compared with published values for 30 pairs. The 6 pairs of solid elements, whose values rest on estimated surface energies, were 0.27 J/m² off (root mean square), but the 24 of a metal on a carbide, nitride or boride, mostly measured as liquid drops and then raised by 28% (the median by which the solid metals' calculated surface energies exceed their liquids' measured surface tensions), were 1.3 J/m² too high on average, and their differences hardly beat predicting none (1.15 against 1.26 J/m²). The work functions of 41 faces, nearly all of elements, were 0.31 eV off, and 0.11 eV too low on average. Works between other compounds, and the distance, are unchecked. About a fifth of the library was added after this comparison: most of its magnets, ordered alloys and semimetals, every crystal of over 24 atoms, and those with Pr, Nd or a noble gas.", "properties": {"work of separation": {"bar": "missed, with an error in a change of 1.18 J/m², against a bar of 0.45 and 1.44 for predicting no change", "least_change_taken_as_resolved": "1.45 J/m²"}, "contact potential": {"bar": "missed, with an error in a change of 0.41 eV, against a bar of 0.30 and 0.82 for predicting no change", "least_change_taken_as_resolved": "0.45 eV"}}}, "warnings": ["Nothing tests how far the two crystals would react in time, or whether this interface could be grown. Other faces, endings or oxygen contents can give very different values."], "substrate": {"formula": "Tc", "space_group": "P6_3/mmc", "lattice_lengths_A": [2.733, 2.733, 4.377], "face": "(10-11)", "cells_in_the_ending": 1, "outer_planes_before_relaxing": "Tc, Tc at 0.3 Å, Tc at 2.1 Å, Tc at 2.4 Å", "bare_work_function_eV": 4.82}, "film": {"formula": "YbHg", "space_group": "Pm-3m", "lattice_lengths_A": [3.637, 3.637, 3.637], "face": "(100)", "cells_in_the_ending": 1, "outer_planes_before_relaxing": "Yb, Hg at 1.8 Å", "on_the_relaxed_bare_face": "each element's outermost atom lies at a depth of 0.0 Å for Yb and 1.7 Å for Hg", "note": "The lattice lengths are the unstrained crystal's, and the bare levels the strained film's.", "bare_work_function_eV": 3.18}, "fit": "3 cells of YbHg(100) on 3 of Tc(10-11), with [011] along [2-1-1-3], in 40.8 Å² and 60 atoms; the film is strained by +4.3% and −1.4% in the plane and −1.6% along its normal", "values": {"work_of_separation_J_per_m2": 2.93, "shortest_distance_across_A": 2.84, "contact_potential_eV": -1.64}, "standard_errors": {}, "definitions": {"work_of_separation_J_per_m2": "The energy to part the interface into two relaxed slabs, with the film still strained.", "shortest_distance_across_A": "The shortest distance between an atom of the substrate and one of the film.", "contact_potential_eV": "The film's work function less the substrate's, on the bare faces that join."}, "search": ["the learned potential PET-MAD, with D3's dispersion, relaxed 32 placings of 2 pairs of endings, and has a work of separation of 2.65 J/m² for this one", "Tc ends, before relaxing and in one cell of its face, in Tc, Tc at 0.3 Å, Tc at 2.1 Å, Tc at 2.4 Å", "YbHg ends, before relaxing and in one cell of its face, in Yb, Hg at 1.8 Å", "the potential has no spin, and was given Ca in place of Yb"], "other_endings": ["in the same DFT with YbHg ending in Hg, Yb at 1.8 Å, which ranks 0.09 J/m² behind: contact potential −0.70 eV and work of separation 2.87 J/m², with a bare work function of 4.11 eV for YbHg and Hg–Tc nearest across (its joined cell's furthest atom, of Tc, moved 0.38 Å; less sure, for an unsettled relaxation)"], "bonding": "shortest distance across 2.84 Å (Yb–Tc, the film's atom first); contacts within 1.17 times their covalent radii and 0.7 Å of both atoms' shortest: Yb–Tc 29.4 per nm² at 2.84–3.53 Å", "structure": {"cell_A": [[1.367, 4.976, 0.0], [-8.2, 0.0, 0.0], [0.0, 0.0, 40.32]], "symbols": "Tc Tc Tc Tc Tc Tc Tc Tc Tc Tc Tc Tc Tc Tc Tc Tc Tc Tc Tc Tc Tc Tc Tc Tc Tc Tc Tc Tc Tc Tc Tc Tc Tc Tc Tc Tc Hg Yb Hg Yb Hg Yb Hg Yb Hg Yb Hg Yb Hg Yb Hg Yb Hg Yb Hg Yb Hg Yb Hg Yb", "substrate_atoms": 36, "positions_from_the_learned_potential_A": [[-5.47, 4.82, 7.1], [-4.09, 2.56, 7.37], [-5.47, 1.05, 9.11], [-5.47, 3.72, 9.38], [-4.1, 2.19, 11.18], [-4.1, 4.85, 11.54], [-5.48, 3.3, 13.27], [-4.1, 1.02, 13.62], [-4.08, 4.41, 15.4], [-5.44, 2.13, 15.72], [-4.07, 0.56, 17.46], [-4.15, 3.31, 17.79], [-2.74, 4.82, 7.1], [-1.36, 2.56, 7.37], [-2.73, 1.05, 9.11], [-2.73, 3.72, 9.38], [-1.36, 2.19, 11.18], [-1.37, 4.85, 11.54], [-2.73, 3.33, 13.26], [-1.36, 1.0, 13.61], [-1.36, 4.49, 15.34], [-2.72, 2.16, 15.76], [-1.27, 0.78, 17.48], [-1.26, 3.5, 17.64], [-0.0, 4.82, 7.1], [-6.83, 2.56, 7.37], [0.0, 1.05, 9.11], [0.0, 3.72, 9.38], [-6.83, 2.19, 11.18], [-6.83, 4.85, 11.54], [0.0, 3.31, 13.23], [-6.83, 0.97, 13.62], [-6.85, 4.39, 15.43], [0.02, 2.13, 15.61], [-6.87, 0.41, 17.42], [-6.92, 3.0, 17.76], [-2.94, 0.26, 33.22], [-2.26, 2.75, 31.38], [-2.94, 0.27, 29.51], [-2.26, 2.76, 27.64], [-2.94, 0.27, 25.85], [-2.26, 2.71, 23.95], [-3.02, 0.18, 22.07], [-2.28, 2.6, 20.15], [0.25, 1.92, 33.22], [0.93, 4.41, 31.38], [0.25, 1.93, 29.51], [0.93, 4.41, 27.64], [0.25, 1.93, 25.85], [0.94, 4.43, 23.94], [0.28, 1.99, 22.08], [0.94, 4.51, 20.19], [-4.77, 3.58, 33.22], [-5.45, 1.09, 31.38], [-4.76, 3.59, 29.51], [-5.45, 1.1, 27.64], [-4.76, 3.58, 25.85], [-5.45, 1.1, 23.93], [-4.73, 3.6, 22.03], [-5.48, 1.15, 20.06]], "relaxed_positions_A": [[-5.47, 4.82, 7.1], [-4.09, 2.56, 7.37], [-5.47, 1.05, 9.11], [-5.47, 3.72, 9.38], [-4.1, 2.19, 11.18], [-4.1, 4.85, 11.54], [-5.48, 3.3, 13.29], [-4.08, 1.04, 13.58], [-4.09, 4.42, 15.38], [-5.43, 2.15, 15.68], [-4.06, 0.55, 17.42], [-4.05, 3.37, 17.73], [-2.74, 4.82, 7.1], [-1.36, 2.56, 7.37], [-2.73, 1.05, 9.11], [-2.73, 3.72, 9.38], [-1.36, 2.19, 11.18], [-1.37, 4.85, 11.54], [-2.73, 3.31, 13.27], [-1.34, 1.0, 13.59], [-1.37, 4.47, 15.31], [-2.72, 2.18, 15.69], [-1.34, 1.0, 17.5], [-1.12, 3.57, 17.59], [-0.0, 4.82, 7.1], [-6.83, 2.56, 7.37], [0.0, 1.05, 9.11], [0.0, 3.72, 9.38], [-6.83, 2.19, 11.18], [-6.83, 4.85, 11.54], [-0.01, 3.3, 13.25], [-6.81, 0.99, 13.59], [-6.84, 4.39, 15.45], [0.04, 2.14, 15.58], [-6.97, 0.42, 17.38], [-6.69, 2.93, 17.79], [-2.92, 0.31, 32.85], [-2.24, 2.8, 31.01], [-2.92, 0.32, 29.14], [-2.24, 2.8, 27.27], [-2.92, 0.31, 25.48], [-2.24, 2.78, 23.65], [-2.96, 0.26, 21.86], [-2.26, 2.7, 20.05], [0.27, 1.97, 32.85], [0.95, 4.46, 31.01], [0.27, 1.97, 29.14], [0.95, 4.46, 27.27], [0.27, 1.97, 25.48], [0.96, 4.48, 23.64], [0.31, 2.02, 21.85], [0.94, 4.56, 20.04], [-4.74, 3.63, 32.85], [-5.42, 1.14, 31.01], [-4.74, 3.63, 29.14], [-5.42, 1.14, 27.27], [-4.74, 3.63, 25.48], [-5.43, 1.14, 23.64], [-4.75, 3.63, 21.8], [-5.42, 1.14, 19.96]], "largest_force_eV_per_A": 0.079}, "run_times": ["structure search with the learned potential PET-MAD and D3 (60 atoms): 158 s on 16 vCPUs (AMD EPYC).", "r²SCAN+rVV10 relaxation of a slab in our DFT code, 6 runs (24 to 60 atoms): 301 to 12,312 s each on 16 vCPUs (Intel Xeon).", "r²SCAN+rVV10 single point of a slab in our DFT code, 4 runs (24 to 60 atoms): 259 to 4,430 s each on 16 vCPUs (Intel Xeon).", "r²SCAN+rVV10 relaxation of a slab in our DFT code (36 atoms): 125 s on 16 vCPUs (Intel Xeon).", "r²SCAN+rVV10 single point of a slab in our DFT code (36 atoms): 36 s on 16 vCPUs (Intel Xeon)."]}